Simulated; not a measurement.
{"formula": "Li3PaPu2S6", "space_group": "C2/m", "property": "electric field gradients and quadrupole couplings", "method": {"name": "r²SCAN", "program": "dft", "known_error": "In our tests on 74 crystals, none a known magnet or with a U, 83 quadrupole couplings lay typically 10% from the measured ones, but small ones can be far off, and in four salts with nearly degenerate d orbitals Fe's Mössbauer splittings were mostly 1.6 to 3 times too large."}, "notes": ["The gradients are for atoms at rest. Vzz is the tensor's principal value of largest size. A coupling is the size of eQVzz/h, for the isotope's tabulated quadrupole moment Q (Stone, IAEA, INDC(NDS)-0833, 2021). A site's number counts its element's sites in the structure's order.", "Spin–orbit coupling is left out, which can move the gradients at and beside Pa and Pu. In our tests it moved some heavy elements' by next to nothing, and Bi's in Bi₂Se₃ by over half.", "The gradients are those of the magnetic state, whose order, uneven filling of the orbitals or slight distortion can give a site a gradient or an asymmetry that the structure's symmetry forbids. Where it makes a site's atoms differ, the largest is given. An NQR line leaves out the hyperfine field of that order, which would split it.", "The remaining notes are on the crystal's structure and ground state.", "Few compounds of Pa have been made, so a missing competing phase is likelier than usual.", "A partly filled 5f shell has several states in r²SCAN, and a calculation can end in one that is up to 0.1 eV per atom above the lowest, with another gap and another ranking of the magnetic orders.", "The ground state's moments on protactinium and plutonium are the spins alone, without the orbital moments that spin–orbit coupling brings. The real moments on protactinium and plutonium, and their order, may be quite different, or they may vanish.", "r²SCAN puts the filled 5f levels of protactinium and plutonium too high and the empty ones too low, which can close a gap, and then makes its magnetic order unreliable.", "r²SCAN can give a metal moments that are too large, or that the real one lacks, and can choose the wrong order."], "caution": "Some of these results are doubtful; see the notes after them.", "structure": {"cell": {"a": 6.918, "b": 12.082, "c": 6.594, "beta": 110.43}, "sites": [["Li", "2a", 0, 0, 0], ["Li", "4g", 0, 0.3379, 0], ["Pa", "2d", 0, 0.5, 0.5], ["Pu", "4h", 0, 0.1672, 0.5], ["S", "4i", 0.2566, 0, 0.7509], ["S", "8j", 0.2454, 0.3384, 0.7552]], "relaxed_in": "r²SCAN", "starting_structure": "a calculated one from the Alexandria database"}, "values": {"sites": {"Li1": {"Vzz_1e21_V_per_m2": 0.03}, "Li2": {"Vzz_1e21_V_per_m2": -0.03}, "Pa": {"Vzz_1e21_V_per_m2": null}, "Pu": {"Vzz_1e21_V_per_m2": null}, "S1": {"Vzz_1e21_V_per_m2": -0.77, "asymmetry": 0.27, "isotope": "33S", "quadrupole_coupling_size_MHz": 1.3, "highest_NQR_line_MHz": 0.656}, "S2": {"Vzz_1e21_V_per_m2": -0.83, "asymmetry": 0.62, "isotope": "33S", "quadrupole_coupling_size_MHz": 1.4, "highest_NQR_line_MHz": 0.741}}}, "ground_state": {"method": "r²SCAN", "program": "dft", "energy_above_hull_meV_per_atom": 31, "magnetic_order": "ferromagnetic", "kind_of_order_is_decided_in_this_method": false}, "notes_on_the_results": {"notes": ["In 10²¹ V/m², Vzz comes out as +6.26 (asymmetry 0.67) at Pa and +14.9 (asymmetry 0.75) at Pu. That isn't given as a value, since the f shell may be partly filled, and this calculation can't be relied on for which of its orbitals are filled.", "At S1 and S2, a coarser mesh of k-points may change the gradient by up to a quarter, or by 0.04 × 10²¹ V/m² where it is small.", "At Li1 the asymmetry comes out as 0.06, with Vzz at 74° to its shortest bond (to S), and 7Li's coupling and highest NQR line as 0.031 and 0.016 MHz. Only Vzz is given as a value, and it shows only that the gradient is near zero, since in a metal so small a one may be mostly the k-mesh's noise.", "At Li2 the asymmetry comes out as 0.98, and 7Li's coupling and highest NQR line as 0.028 and 0.016 MHz. Only Vzz is given as a value, and it shows only that the gradient is near zero, since in a metal so small a one may be mostly the k-mesh's noise.", "Where the asymmetry is near 1, Vzz's sign and axis say little.", "The remaining notes are on the crystal's structure and ground state.", "The magnetic order is undecided, since the lowest states are too close to rank with confidence."]}, "run_times": {"this_property": ["r²SCAN single point with electric field gradients, 2 runs (12 atoms, spin-polarised): 7.8 min (336 k-points) and 15 min (810 k-points) on 16 vCPUs (Intel Xeon)."]}}